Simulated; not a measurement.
{"formula": "Nb5Cr4Ru", "space_group": "P4/mmm", "property": "orbital make-up of the electronic states", "method": {"name": "r²SCAN, with Löwdin's projections of the states", "program": "our DFT code", "known_error": "In our tests on 61 crystals, our DFT code and VASP agreed within 0.05 eV on a centre and 1 point on a share nine times in ten, but another choice of orbitals often changes a share by 10 to 60% of itself, and typically moves a centre by 0.1 eV, or by 0.3 for an early metal's d and 0.7 for a metal's p."}, "notes": ["Our DFT code projects the states on free atoms' orbitals, made orthogonal by Löwdin's method, and our own script averages over energy, so counts and shares are approximate.", "A shell's centre is the mean energy of the middle 80% of its filled states, over all its element's atoms, and its marks are the means around their 10% and 90% points. Its count includes its share of the bonds, so a formally empty shell has one too.", "Energies are from the Fermi level, and states are counted down to −12 eV, or −17 for Nb 4d and Cr 3d. A shell may have gaps between its marks, so its centre is a mean and needn't be a level. Weight in a distant band can pull a mark far out, and the centre too.", "Densities of states are of both spins, and are converged to about 5%, except beside narrow peaks and in dips. Those at the Fermi level are averaged over about 0.1 eV, so beside a steep edge they take in its tail.", "The rest of the states lies in shells that aren't named, such as most elements' outer s, or in no orbital, as between the atoms. Most metals' empty p shells aren't projected on, so their neighbours' counts and shares take in part of that weight.", "The remaining notes are on the crystal's structure and ground state.", "r²SCAN puts the magnetic metals Cr, Fe and Co too low in energy beside many of their compounds, so one that has been made can seem unstable, most of all where that element is among its competing phases.", "r²SCAN can give a metal moments that are too large, or that the real one lacks, and can choose the wrong order."], "caution": "The crystal's structure or ground state is in some doubt; see the notes after the results.", "structure": {"cell": {"a": 3.107, "c": 15.592}, "sites": [["Nb", "1a", 0, 0, 0], ["Nb", "2g", 0, 0, 0.1997], ["Nb", "2g", 0, 0, 0.3953], ["Cr", "2h", 0.5, 0.5, 0.0993], ["Cr", "2h", 0.5, 0.5, 0.2992], ["Ru", "1d", 0.5, 0.5, 0.5]], "relaxed_in": "r²SCAN", "starting_structure": "a guess, made by putting other elements into a known structure and scaling its cell"}, "values": {"filled_shells": {"Nb 4d": {"electrons_per_atom": 4.2, "centre_eV": -2.35, "lower_mark_eV": -4.1, "upper_mark_eV": -0.7}, "Cr 3d": {"electrons_per_atom": 5.1, "centre_eV": -1.58, "lower_mark_eV": -3.3, "upper_mark_eV": -0.4}, "Ru 4d": {"electrons_per_atom": 7.3, "centre_eV": -3.17, "lower_mark_eV": -4.7, "upper_mark_eV": -1.3}}, "states_at_the_fermi_level_per_eV_per_atom": 0.66, "mean_states_per_eV_per_atom_in_ranges_from_the_fermi_level": {"−1.5 to 0 eV": 1.28, "−0.3 to 0 eV": 0.85, "0 to 0.3 eV": 0.54, "0 to 1.5 eV": 0.72}, "shares_at_the_fermi_level_percent": {"Cr 3d": 50, "Nb 4d": 30, "Ru 4d": 4, "the rest": 16}, "states_at_the_fermi_level_per_eV_per_atom_of_its_element": {"Nb 4d": 0.39, "Cr 3d": 0.82, "Ru 4d": 0.29}}, "ground_state": {"method": "r²SCAN", "program": "our DFT code", "energy_above_hull_meV_per_atom": 142, "magnetic_order": "ferromagnetic", "kind_of_order_is_decided_in_this_method": false}, "notes_on_the_results": {"notes": ["Within 1.5 eV of the Fermi level the density of states, per eV and atom and averaged over about 0.1 eV, is highest (1.70) at −1.15 eV. Within 1.5 eV of the Fermi level it is lowest (0.43) at +0.40 eV.", "The remaining notes are on the crystal's structure and ground state.", "The magnetic order is undecided, since the lowest states are too close to rank with confidence."]}, "run_times": {"this_property": ["Our DFT code, r²SCAN single point with density of states (10 atoms, 363 k-points, 2,205-point k-mesh for the density of states, spin-polarised): 37 s on 16 vCPUs (AMD EPYC)."]}}